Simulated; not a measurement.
{"formula": "YSiBO5", "space_group": "P3_1", "property": "electric field gradients and quadrupole couplings", "method": {"name": "r²SCAN", "program": "dft", "known_error": "In our tests on 74 crystals, 83 quadrupole couplings of various elements lay typically 10% from the measured ones, and within 25% four times in five, though small ones can be far off."}, "notes": ["The gradients are for atoms at rest. Vzz is the tensor's principal value of largest size. A coupling is the size of eQVzz/h, for the isotope's tabulated quadrupole moment Q (Stone, IAEA, INDC(NDS)-0833, 2021). A site's number counts its element's sites in the structure's order.", "The remaining notes are on the crystal's structure and ground state.", "The gap in r²SCAN is typically 20 to 30% too narrow, by our tests."], "caution": "Some of these results are doubtful; see the notes after them.", "structure": {"cell": {"a": 6.661, "c": 6.535}, "sites": [["Y", "3a", 0.0011, 0.4217, 0], ["Si", "3a", 0.001, 0.4265, 0.4972], ["B", "3a", 0.1183, 0.1005, 0.3655], ["O", "3a", 0.0749, 0.0149, 0.5719], ["O", "3a", 0.1424, 0.3376, 0.3482], ["O", "3a", 0.1501, 0.613, 0.67], ["O", "3a", 0.359, 0.1615, 0.3066], ["O", "3a", 0.5189, 0.3803, 0.6622]], "relaxed_in": "r²SCAN", "starting_structure": "a guess, made by putting other elements into another crystal's structure, and relaxing or resizing it with learned potentials"}, "values": {"sites": {"Y": {"Vzz_1e21_V_per_m2": -11.2, "asymmetry": 0.68}, "Si": {"Vzz_1e21_V_per_m2": -4.19, "asymmetry": 0.92}, "B": {"Vzz_1e21_V_per_m2": 0.63, "asymmetry": 0.76, "Vzz_axis": "at right angles to c", "isotope": "11B", "quadrupole_coupling_size_MHz": 0.62, "highest_NQR_line_MHz": 0.338}, "O1": {"Vzz_1e21_V_per_m2": -9.72, "asymmetry": 0.85, "isotope": "17O", "quadrupole_coupling_size_MHz": 6.02, "highest_NQR_line_MHz": 1.63}, "O2": {"Vzz_1e21_V_per_m2": 7.04, "asymmetry": 0.38, "isotope": "17O", "quadrupole_coupling_size_MHz": 4.36, "highest_NQR_line_MHz": 1.27}, "O3": {"Vzz_1e21_V_per_m2": 4.2, "asymmetry": 0.25, "isotope": "17O", "quadrupole_coupling_size_MHz": 2.6, "highest_NQR_line_MHz": 0.771}, "O4": {"Vzz_1e21_V_per_m2": 7.3, "asymmetry": 0.58, "isotope": "17O", "quadrupole_coupling_size_MHz": 4.52, "highest_NQR_line_MHz": 1.28}, "O5": {"Vzz_1e21_V_per_m2": 4.05, "asymmetry": 0.63, "isotope": "17O", "quadrupole_coupling_size_MHz": 2.51, "highest_NQR_line_MHz": 0.705}}}, "ground_state": {"method": "r²SCAN", "program": "dft", "energy_above_hull_meV_per_atom": 18, "magnetic_order": "none"}, "notes_on_the_results": {"notes": ["By Löwdin's projections, B's p orbital along the axis of Vzz holds 0.57 electrons, and the two across it 0.60 each on average. These counts move charge from anions to cations, so they compare only between sites with like neighbours, and to about 0.03 electron. In our tests an imbalance of under 0.2 electron followed the gradient poorly.", "Where the asymmetry is near 1, Vzz's sign and axis say little.", "The remaining notes are on the crystal's structure and ground state.", "Learned potentials relaxed some other structures of this formula and put them higher, and DFT didn't calculate them, so one may still be lower."]}, "run_times": {"this_property": ["r²SCAN single point with electric field gradients (24 atoms, 180 k-points): 9 s on 16 vCPUs (AMD EPYC).", "r²SCAN single point (24 atoms, 180 k-points): 13 s on 16 vCPUs (AMD EPYC).", "Together these used 5.9 vCPU-minutes."]}}